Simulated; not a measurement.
{"formula": "Sc3Ni2IrSn3", "space_group": "P-62m", "property": "electric field gradients and quadrupole couplings", "method": {"name": "r²SCAN", "program": "our DFT code", "known_error": "These runs use's own PAW data, which differ from the ground state's."}, "notes": ["The gradients are for atoms at rest. Vzz is the tensor's principal value of largest size. A coupling is the size of eQVzz/h, for the isotope's tabulated quadrupole moment Q (Stone, IAEA, INDC(NDS)-0833, 2021).", "Spin–orbit coupling is left out, which can move the gradients at and beside Ir and Sn. In our tests it moved some heavy elements' by next to nothing, and Bi's in Bi₂Se₃ by over half."], "caution": "Some of these results are doubtful; see the notes after them.", "structure": {"cell": {"a": 7.267, "c": 3.59}, "sites": [["Sc", "3f", 0.3925, 0, 0], ["Ni", "2d", "1/3", "2/3", 0.5], ["Ir", "1a", 0, 0, 0], ["Sn", "3g", 0.7192, 0, 0.5]], "relaxed_in": "r²SCAN", "starting_structure": "a calculated one from the Open Quantum Materials Database"}, "values": {"sites": {"Sc": {"Vzz_1e21_V_per_m2": 0.93, "asymmetry": 0.69, "isotope": "45Sc", "quadrupole_coupling_size_MHz": 4.97, "highest_NQR_line_MHz": 1.01}, "Ni": {"Vzz_1e21_V_per_m2": 5.32, "asymmetry": 0.0, "isotope": "61Ni", "quadrupole_coupling_size_MHz": 20.8, "highest_NQR_line_MHz": 10.4}, "Ir": {"Vzz_1e21_V_per_m2": 26.0, "asymmetry": 0.0, "Vzz_axis": "along c", "isotope": "191Ir", "quadrupole_coupling_size_MHz": 512, "highest_NQR_line_MHz": 256}, "Sn": {"Vzz_1e21_V_per_m2": 10.5, "asymmetry": 0.48}}}, "ground_state": {"method": "r²SCAN", "program": "our DFT code", "energy_above_hull_meV_per_atom": 41, "magnetic_order": "none"}, "notes_on_the_results": {"notes": ["By Löwdin's projections in our DFT code, Ir's d orbitals hold 8.20 electrons, and dxy + dx²−y² − (dxz + dyz)/2 − dz² is +0.06, with z along the axis of Vzz. These counts move charge from anions to cations, so they compare only between sites with like neighbours, and to about 0.03 electron. A positive imbalance makes Vzz more positive, but uneven p orbitals, which aren't counted, often outweigh it.", "The gradient at Ir is less sure than the known error says.", "The gradient at Ni is less sure than the known error says. In our repeats of gradients over 0.3 × 10²¹ V/m² that passed our other checks, our DFT code's and VASP's sizes differed by over a quarter at 17 of 48 sites of Ni, against 4% of the sites of most other elements.", "At Sc, Ni and Sn, a coarser mesh of k-points may change the gradient by up to a quarter, or by 0.04 × 10²¹ V/m² where it is small."]}, "run_times": {"this_property": ["Our DFT code, r²SCAN single point with electric field gradients (9 atoms, 3,312 k-points): 85 s on 4 vCPUs (Intel Xeon).", "Our DFT code, r²SCAN single point with electric field gradients on a coarser k-mesh as a check (9 atoms, 1,458 k-points): 49 s on 4 vCPUs (Intel Xeon).", "Our DFT code, r²SCAN single point (9 atoms, 686 k-points): 32 s on 4 vCPUs (AMD EPYC).", "Together these used 11 vCPU-minutes."]}}